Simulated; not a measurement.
{"reaction": "RuH2(CO)4 → RuH(CO)4 + H", "what": "Loss of H from tetracarbonyldihydridoruthenium as a radical, in the gas", "ligands": {"CO": "carbonyl"}, "about": "Each species is calculated as one uncharged molecule in vacuum, in its lowest form found, whatever its form in a real solid, liquid or vapour. Molecules are chosen to fill series, and some have never been made.", "method": {"program": "The DFT code, in Gaussian basis sets, with all electrons and scalar relativity (X2C).", "structures": "Shapes, conformers and spins were searched with the learned potential OrbMol-v2. The lowest few of each spin were then relaxed in PBE0-D3(BJ), which also gave the harmonic vibrations. That used x2c-TZVPPall on C and H, and the energies' basis on other atoms.", "energies": "Single points on those structures, each with a search for lower electronic states, in x2c-TZVPPall (quadruple zeta from K on) with added diffuse functions, and with no counterpoise correction. Open shells are unrestricted, and so is a singlet where that lowers it. Each species has the spin that is lowest in ωB97M-V, which is the main method. ωB97M(2) is a double hybrid. Its second-order term can fail badly for a partly filled d shell, above all in the first row.", "CCSD(T)": "On restricted Hartree–Fock orbitals, in x2c-TZVPPall, plus MP2's change on going to x2c-QZVPPall with added diffuse functions. Hf to Hg instead have cc-pwCVTZ-PP and cc-pwCVQZ-PP, with core potentials. The valence is correlated, with any shells just under it, and the rest is frozen. It isn't extrapolated to a complete basis.", "thermal_terms": "An ideal gas at 1 bar, of rigid rotors with PBE0-D3(BJ)'s unscaled harmonic vibrations. The entropy of modes under about 100 cm⁻¹ is damped by Grimme's formula. Only one conformer counts, so entropies and free energies of floppy molecules are rough. All the methods share these terms, and the spin–orbit shift.", "charges_and_bond_orders": "Intrinsic charges and spin populations come from the DFT code's own form of intrinsic atomic orbitals, and bond orders are Wiberg–Mayer indices in similar orbitals.", "spin_orbit_coupling": "Its shift is that of self-consistent two-component PBE0, in a triple-zeta basis with spin–orbit core potentials on heavy atoms. A light degenerate radical has its first-order lowering instead, and a free F, Cl or Br atom has its hydride's shift plus that lowering (an atom's from the DFT code's built-in PBE atom)."}, "check_against_measurements": "This reaction counts as unchecked, as the check had too few cases like it. On 30 measured transition metals' bond enthalpies (nearly all to F, Cl or methyl, and none of them to Zr or Hf), ωB97M-V is off by a mean of 18 kJ/mol (4.8%), and passes the marks that were set beforehand.", "check_of_the_search": "Of 139 random reactions that were searched again, with 2.5 times the effort and other random starts, 0 of 263 species and 2 of 32 saddles came out over 4 kJ/mol lower. The largest fall in a barrier was 41 kJ/mol (13%). The reaction enthalpies moved by a mean of 0.1 kJ/mol (0.04%). That leaves out 1 whose repeat hadn't ended.", "products_less_reactants": {"enthalpy_at_298_K_kJ_per_mol": {"ωB97M-V": 309.6, "PBE0-D3(BJ)": 290.2, "r²SCAN-D4": 293.5, "ωB97M(2)": 312.3, "CCSD(T)": 312.7}, "agreement": "The 5 values agree on its sign. They span 23 kJ/mol, or 7% of ωB97M-V's.", "its_parts_kJ_per_mol": {"ωB97M-V electronic energy": 326.4, "spin–orbit shift": -0.1, "PBE0-D3(BJ) zero-point energy": -22.5, "heating to 298 K": 5.9}, "PBE0-D3(BJ)_entropy_at_298_K_J_per_mol_K": 125, "ωB97M-V_Gibbs_energy_at_1_bar_kJ_per_mol": {"298 K": 272, "500 K": 247, "700 K": 220}, "D3(BJ)_dispersion's_part_of_PBE0's_value_kJ_per_mol": -0.1}, "the_broken_bond_in_PBE0-D3(BJ)": {"ligand": "H", "distances_Å": {"Ru–H": 1.634}, "bond_order": 0.55, "relaxed_force_constant_N_per_m": 222, "ligand's_intrinsic_charge_e": -0.18, "ligand's_Bader_charge_e": -0.17, "electronic_energy_to_part_the_unrelaxed_fragments_kJ_per_mol": 313, "their_relaxation_afterwards_kJ_per_mol": {"the rest": -6, "the ligand": 0}}, "ceilings_on_the_rate": {"method": "A rough ceiling, as no path was searched: the equilibrium constant, times the rate at which the two products would rejoin if every collision of hard spheres 5 Å across did so, and at most kT/h. A barrier to rejoining, a change of spin or the need to line up makes the real rate lower, perhaps by powers of ten. It's the forward rate alone, in the high-pressure limit, so a small molecule at a reactor's pressure can be far slower, and a surface far faster. The rates aren't checked against measurements, and an error of 10 kJ/mol changes one 8-fold at 300 °C. The methods share their entropies, whose error can be tenfold too, and isn't in the spread.", "200 °C": {"log10_of_the_rate_per_s": {"ωB97M-V": -17.0, "PBE0-D3(BJ)": -14.9, "r²SCAN-D4": -15.2, "ωB97M(2)": -17.3, "CCSD(T)": -17.4}, "spread_across_methods_in_powers_of_ten": 2.5, "in_ωB97M-V": {"set_by": "the products' parting", "ΔH_kJ_per_mol": 312, "log10_of_the_prefactor_of_exp(−ΔH/RT)_per_s": 17.4}}, "300 °C": {"log10_of_the_rate_per_s": {"ωB97M-V": -11.1, "PBE0-D3(BJ)": -9.3, "r²SCAN-D4": -9.6, "ωB97M(2)": -11.3, "CCSD(T)": -11.3}, "spread_across_methods_in_powers_of_ten": 2.1, "in_ωB97M-V": {"set_by": "the products' parting", "ΔH_kJ_per_mol": 313, "log10_of_the_prefactor_of_exp(−ΔH/RT)_per_s": 17.4}}, "400 °C": {"log10_of_the_rate_per_s": {"ωB97M-V": -6.9, "PBE0-D3(BJ)": -5.3, "r²SCAN-D4": -5.6, "ωB97M(2)": -7.1, "CCSD(T)": -7.1}, "spread_across_methods_in_powers_of_ten": 1.7, "in_ωB97M-V": {"set_by": "the products' parting", "ΔH_kJ_per_mol": 313, "log10_of_the_prefactor_of_exp(−ΔH/RT)_per_s": 17.5}}}, "species": [{"species": "RuH2(CO)4", "name": "tetracarbonyldihydridoruthenium", "formula": "C4H2O4Ru", "spin": "singlet", "spins_tried": ["singlet", "triplet", "quintet"], "starts_relaxed": {"by the learned potential": 26, "by DFT, until clearly higher": 3}, "in_PBE0-D3(BJ)": {"bonds_to_the_centre": [{"ligand": "H", "count": 2, "distances_Å": {"Ru–H": 1.634}, "bond_order": 0.55, "relaxed_force_constant_N_per_m": 222, "ligand's_intrinsic_charge_e": -0.18}, {"ligand": "CO", "count": 2, "distances_Å": {"Ru–C": 1.93}, "bond_order": 0.76, "relaxed_force_constant_N_per_m": 262, "ligand's_intrinsic_charge_e": -0.01}, {"ligand": "CO", "count": 2, "distances_Å": {"Ru–C": 1.964}, "bond_order": 0.72, "relaxed_force_constant_N_per_m": 230, "ligand's_intrinsic_charge_e": -0.05}], "angles_degrees": {"C–Ru–C": [97, 101, 158], "C–Ru–H": [82, 88, 171], "H–Ru–H": [82]}, "centre's_charge_e": {"intrinsic": 0.49, "Bader": 0.75}, "dipole_moment_D": 0.78, "highest_filled_level_eV": -8.29, "orbital_gap_eV": 7.05, "zero_point_energy_kJ_per_mol": 128.2, "entropy_at_298_K_J_per_mol_K": 413, "strongest_harmonic_infrared_bands_[cm⁻¹,km/mol]": [[709, 104], [768, 84], [797, 125], [2150, 2432], [2161, 597]], "atoms_Å": "Ru 0.000 0.000 0.000; H -0.359 0.771 -1.395; H -0.195 1.498 0.624; C -1.923 -0.015 0.160; O -3.050 0.070 0.222; C 1.757 0.697 -0.393; O 2.742 1.191 -0.651; C 0.168 -1.667 -1.024; O 0.250 -2.596 -1.667; C 0.398 -0.646 1.812; O 0.620 -0.959 2.878"}}, {"species": "RuH(CO)4", "name": "tetracarbonylhydridoruthenium", "formula": "C4HO4Ru", "spin": "doublet", "⟨S²⟩_in_ωB97M-V": 0.754, "spins_tried": ["doublet", "quartet"], "starts_relaxed": {"by the learned potential": 21, "by DFT, until clearly higher": 3}, "in_PBE0-D3(BJ)": {"bonds_to_the_centre": [{"ligand": "H", "count": 1, "distances_Å": {"Ru–H": 1.636}, "bond_order": 0.57, "relaxed_force_constant_N_per_m": 219, "ligand's_intrinsic_charge_e": -0.19}, {"ligand": "CO", "count": 2, "distances_Å": {"Ru–C": 1.942}, "bond_order": 0.8, "relaxed_force_constant_N_per_m": 241, "ligand's_intrinsic_charge_e": -0.08}, {"ligand": "CO", "count": 1, "distances_Å": {"Ru–C": 1.974}, "bond_order": 0.73, "relaxed_force_constant_N_per_m": 220, "ligand's_intrinsic_charge_e": -0.08}, {"ligand": "CO", "count": 1, "distances_Å": {"Ru–C": 1.891}, "bond_order": 0.93, "relaxed_force_constant_N_per_m": 269, "ligand's_intrinsic_charge_e": -0.07}], "angles_degrees": {"C–Ru–C": [97, 98, 99, 157], "C–Ru–H": [81, 88, 173]}, "centre's_charge_e": {"intrinsic": 0.5, "Bader": 0.71}, "centre's_intrinsic_spin_population": 0.48, "dipole_moment_D": 0.63, "highest_filled_level_eV": -6.21, "orbital_gap_eV": 2.7, "zero_point_energy_kJ_per_mol": 105.8, "entropy_at_298_K_J_per_mol_K": 423, "strongest_harmonic_infrared_bands_[cm⁻¹,km/mol]": [[566, 69], [710, 85], [2119, 2483], [2137, 742], [2200, 79]], "atoms_Å": "Ru 0.000 0.000 0.000; H 0.474 0.318 -1.533; C -1.520 -0.765 -0.936; O -2.358 -1.227 -1.546; C -0.704 -0.187 1.834; O -1.102 -0.304 2.890; C 1.098 -1.540 -0.041; O 1.761 -2.462 -0.084; C 1.404 1.283 0.394; O 2.263 2.006 0.557"}}, {"species": "H", "name": "hydrogen atom", "formula": "H", "smiles": "[H]", "spin": "doublet", "⟨S²⟩_in_ωB97M-V": 0.75}], "run_times": ["search over shapes, conformers and spins, with the learned potential OrbMol-v2, 2 runs (10 to 11 atoms): 34 to 78 s each on 4 vCPUs (AMD EPYC).", "PBE0-D3(BJ) relaxations and vibrations, in the DFT code, 2 runs (10 to 11 atoms): 281 to 428 s each on 8 vCPUs (AMD EPYC).", "single points in four functionals, with PBE0's charges and bond orders, in the DFT code, 2 runs (10 to 11 atoms): 52 to 71 s each on 8 vCPUs (AMD EPYC).", "PBE0-D3(BJ) relaxations and vibrations, in the DFT code (1 atoms): 4 s on 4 vCPUs (Intel Xeon).", "single points in four functionals, with PBE0's charges and bond orders, in the DFT code (1 atoms): 7 s on 4 vCPUs (Intel Xeon).", "PBE0 single points without and with spin–orbit coupling, in the DFT code, 3 runs (1 to 11 atoms): 3 to 63 s each on 4 vCPUs (AMD EPYC).", "CCSD(T) in a triple-zeta basis, and MP2 in a quadruple-zeta one, in the DFT code (11 atoms): 128 s on 16 vCPUs (AMD EPYC).", "CCSD(T) in a triple-zeta basis, and MP2 in a quadruple-zeta one, in the DFT code, in which at least one calculation stopped for want of memory (10 atoms): 135 s on 16 vCPUs (AMD EPYC).", "CCSD(T) in a triple-zeta basis, and MP2 in a quadruple-zeta one, in the DFT code (10 atoms): 565 s on 32 vCPUs (AMD EPYC).", "CCSD(T) in a triple-zeta basis, and MP2 in a quadruple-zeta one, in the DFT code (1 atoms): 2 s on 4 vCPUs (AMD EPYC).", "PBE0-D3(BJ) single points of the two unrelaxed fragments, in the DFT code (10 atoms): 6 s on 4 vCPUs (AMD EPYC)."]}